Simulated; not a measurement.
{"material": "amorphous SiO₂/largely crystalline HfO₂ with an oxide layer of Pm", "family": "dipole layers between amorphous silica and largely crystalline hafnia", "design": {"dopant": "Pm", "codopant": null, "share": 50}, "added_cations_1e14_per_cm2": {"Pm": 7.26}, "method": "Learned potentials made this structure. NEP89 quenched the two films, and PET-MAD relaxed them, and then, with every mass set to 25 u, melted the middle of the stack at 5000 K, held it at 3200 K for 4.5 ps, cooled it to 1400 K in 9 ps and then to 100 K, and relaxed it. r²SCAN in our DFT code at 500 eV (PAW, Γ point, dipole correction) then relaxed it for up to 12 steps, towards 0.12 eV/Å. Atoms tagged 0 stayed where the potentials put them, and those tagged 2 moved as one body. The undoped stacks' and crystalline oxides' values were calculated beforehand in our DFT code, with the same PAW files. A threshold shift is the vacuum step of a blank, which is the same stack with a layer of HfO₂, less this stack's. The learned potential is poor for open 4f shells, so it melted La in place of Pm, and only the DFT relaxation tells the two apart. There Pm is trivalent, with its 4f electrons held in the core, so their levels are left out of the gap.", "check_against_measurements": "This method missed its check: for six elements, differences between mean shifts were 0.32 V off, where 0.25 was allowed and predicting no change gives 0.44. That supports a large change's direction, and not its size. The other quantities are unchecked. No measured shift was compared for Pm.", "limits": "There is no silicon channel, gate metal or fixed charge, and the layer was put at the interface by hand. The potentials have no explicit long-range electrostatics. PET-MAD's energies favour large dipoles more than r²SCAN's do, so it probably exaggerates differences between layers. The slab's free faces can set its gap. The melt's height is fixed by an assumed volume for each oxide, which the added thickness mostly repeats.", "note": "This is one small glass. Its step scatters from glass to glass by 0.6 to 1.2 V, depending on the layer, so only the mean of many is a prediction. A state's shares are as our DFT code divides it among the atoms, and another division would give other shares.", "caution": "Some of these results are doubtful; see the notes after them.", "zero_of_the_shifts": "The blank only adds HfO₂ to HfO₂, which should shift nothing, yet its vacuum step lies 0.26 ± 0.05 V from that of the stack with no layer, for an unknown cause. So the zero of these shifts is unsure by about that much, and those from the blank were mostly more negative than the measured ones.", "threshold_shift_of_all_cells_V": {"mean": -0.532, "standard_error": 0.08, "cells": 127, "mean_from_the_stack_with_no_layer": -0.267}, "r2SCAN": {"vacuum_step_hafnia_less_silica_eV": -1.472, "slab_gap_eV": 4.099, "highest_filled_state_shares": {"O": 0.96, "Si": 0.01, "Hf": 0.01, "Pm": 0.02}, "lowest_empty_state_shares": {"O": 0.42, "Si": 0.02, "Hf": 0.11, "Pm": 0.46}, "threshold_shift_V": -0.146, "largest_force_left_eV_per_angstrom": 0.068, "dopants": {"Pm": {"effective_coordination_number": 5.46, "oxygen_bond_angstrom": 2.37, "share_of_its_oxygens_on_Si": 0.55, "share_of_its_oxygens_on_Hf": 0.45}}, "Si_O_Si_bridges": 40, "oxygens_on_one_Si": 16, "O_O_bonds": 0}, "structure_from_the_learned_potentials": {"cell_angstrom": [10.5, 10.5, 30.0], "elements": "O O O O O O Si Si O Si Si O Si Si O O O Si O O O O O Si O Si O O O O O O Si O O Si Si Si O Si O O O O Si O O O Si O O Si Si Si O Si O O O Si O Si O O O Si O O O Si O O O Hf O Hf O O Hf O O O O O Hf Hf O O O O O O Hf O Hf O O O O Hf O O O O O O Hf Hf Hf Hf O O Hf O O O Hf Hf O O O Hf O O O Hf Hf Hf O Hf O O O Hf Hf O O Hf O O O O O Hf O Pm O O O Pm O Pm Pm O O Pm O O Pm O O Pm O Pm", "tags": "01001011010111000000111110000110010111011001010100001110001000111111111121122112221212221211211211112221111212112222212221212222212112111211211111111111111111111111", "positions_angstrom": [[6.141, 8.973, 7.694], [0.778, 7.57, 10.228], [9.391, 1.949, 9.454], [10.166, 5.298, 6.648], [2.946, 9.175, 11.641], [6.963, 2.756, 8.806], [8.327, 3.196, 9.581], [5.632, 7.122, 17.173], [1.742, 6.793, 5.876], [4.393, 8.868, 10.901], [8.683, 5.002, 7.254], [8.899, 0.264, 11.578], [10.421, 4.653, 13.324], [4.897, 8.085, 14.479], [5.403, 3.307, 6.849], [3.148, 7.397, 8.053], [1.824, 9.548, 8.377], [3.17, 6.574, 6.648], [3.683, 3.306, 8.826], [4.172, 9.455, 9.443], [7.129, 4.874, 13.276], [9.323, 3.416, 13.275], [2.152, 6.726, 12.234], [3.119, 3.966, 10.244], [4.493, 7.271, 10.594], [0.199, 6.823, 6.398], [8.494, 9.266, 6.97], [4.538, 7.1, 5.92], [6.724, 8.22, 5.399], [2.561, 2.893, 11.326], [0.051, 5.35, 11.824], [7.877, 6.436, 7.033], [0.592, 8.653, 8.964], [1.982, 5.134, 10.036], [10.077, 9.801, 9.447], [9.02, 0.404, 9.989], [2.278, 8.248, 12.764], [6.894, 6.39, 12.632], [7.638, 0.006, 9.208], [1.636, 5.251, 17.166], [8.119, 7.362, 12.851], [3.407, 5.007, 6.9], [8.854, 4.558, 8.827], [1.341, 3.828, 13.637], [5.357, 8.448, 6.337], [0.395, 4.168, 17.028], [4.016, 9.436, 6.679], [3.977, 3.597, 13.542], [8.147, 7.855, 6.188], [7.968, 3.675, 6.568], [6.979, 1.038, 6.861], [7.304, 10.127, 7.682], [2.606, 2.984, 12.966], [5.232, 5.879, 10.284], [6.826, 2.34, 13.415], [4.506, 4.257, 7.815], [0.11, 7.644, 7.8], [5.345, 5.358, 8.729], [1.215, 6.654, 16.538], [3.329, 9.028, 8.127], [9.567, 7.525, 5.42], [6.842, 2.643, 7.196], [7.877, 3.436, 11.114], [4.532, 1.813, 15.613], [5.486, 9.596, 11.796], [7.794, 3.426, 12.722], [4.384, 4.682, 10.97], [3.314, 8.293, 14.045], [6.636, 6.074, 11.059], [1.202, 6.193, 11.013], [4.657, 7.304, 15.881], [2.554, 1.493, 13.608], [10.453, 3.52, 24.6], [3.352, 9.173, 19.176], [10.5, 5.203, 20.877], [10.451, 10.211, 23.074], [5.201, 9.092, 22.787], [10.456, 2.502, 20.742], [5.202, 6.506, 20.429], [5.2, 6.37, 22.588], [5.202, 3.841, 22.778], [6.949, 3.521, 24.597], [7.24, 3.044, 16.412], [8.701, 9.096, 22.781], [5.242, 1.219, 20.463], [6.951, 4.959, 23.068], [10.454, 6.327, 24.539], [10.449, 1.077, 24.551], [7.095, 10.425, 20.85], [1.7, 9.091, 22.782], [8.98, 0.042, 18.899], [3.291, 5.161, 20.912], [1.7, 7.618, 24.171], [3.427, 10.439, 20.886], [3.417, 3.851, 19.244], [8.702, 3.846, 22.785], [10.46, 7.736, 20.87], [1.725, 5.319, 18.866], [5.252, 10.141, 19.09], [7.277, 9.312, 18.869], [5.209, 1.12, 22.59], [8.701, 6.373, 22.585], [3.448, 8.767, 24.601], [1.627, 8.007, 18.902], [1.636, 10.472, 19.051], [3.471, 9.927, 17.159], [5.057, 0.67, 17.127], [1.701, 2.372, 24.176], [8.67, 6.587, 20.416], [5.2, 7.62, 24.174], [4.69, 7.455, 18.483], [9.005, 2.612, 18.686], [10.453, 4.957, 23.068], [3.452, 6.324, 24.543], [1.706, 6.368, 22.585], [10.449, 8.768, 24.598], [3.451, 10.205, 23.073], [0.03, 9.188, 19.481], [6.95, 6.327, 24.542], [6.951, 8.769, 24.6], [8.702, 1.125, 22.59], [1.719, 1.373, 20.503], [1.703, 3.839, 22.781], [0.581, 0.728, 16.058], [3.452, 3.518, 24.598], [3.452, 4.957, 23.068], [8.7, 7.623, 24.17], [5.203, 2.373, 24.172], [3.454, 1.076, 24.542], [8.698, 1.39, 20.474], [1.697, 1.118, 22.593], [6.398, 5.704, 16.88], [3.488, 7.723, 20.68], [6.951, 10.211, 23.075], [10.484, 3.909, 19.223], [8.973, 5.363, 18.796], [7.015, 5.326, 20.913], [8.702, 2.373, 24.177], [9.65, 8.678, 15.622], [10.445, 10.498, 21.007], [6.956, 1.078, 24.55], [3.538, 2.463, 20.712], [5.038, 4.989, 19.12], [1.718, 6.633, 20.518], [6.857, 7.721, 20.173], [1.44, 8.98, 15.838], [0.937, 8.841, 13.411], [4.771, 2.211, 18.484], [6.981, 0.277, 17.291], [2.086, 2.305, 15.902], [1.703, 2.71, 18.883], [6.995, 3.957, 18.563], [5.579, 4.04, 15.149], [5.609, 6.968, 13.498], [3.037, 4.427, 16.925], [4.958, 0.824, 13.264], [5.556, 9.539, 14.674], [8.989, 8.015, 18.797], [9.122, 6.614, 16.382], [6.897, 2.394, 20.392], [9.99, 5.66, 14.472], [8.835, 1.426, 16.659], [6.85, 8.175, 17.222], [9.15, 9.232, 13.233]]}, "structure_after_r2SCAN": {"cell_angstrom": [10.5, 10.5, 30.0], "elements": "O O O O O O Si Si O Si Si O Si Si O O O Si O O O O O Si O Si O O O O O O Si O O Si Si Si O Si O O O O Si O O O Si O O Si Si Si O Si O O O Si O Si O O O Si O O O Si O O O Hf O Hf O O Hf O O O O O Hf Hf O O O O O O Hf O Hf O O O O Hf O O O O O O Hf Hf Hf Hf O O Hf O O O Hf Hf O O O Hf O O O Hf Hf Hf O Hf O O O Hf Hf O O Hf O O O O O Hf O Pm O O O Pm O Pm Pm O O Pm O O Pm O O Pm O Pm", "tags": "01001011010111000000111110000110010111011001010100001110001000111111111121122112221212221211211211112221111212112222212221212222212112111211211111111111111111111111", "positions_angstrom": [[6.141, 8.973, 7.694], [0.801, 7.571, 10.241], [9.391, 1.949, 9.454], [10.166, 5.298, 6.648], [3.105, 9.113, 11.675], [6.963, 2.756, 8.806], [8.335, 3.192, 9.561], [6.098, 6.7, 16.879], [1.742, 6.793, 5.876], [4.526, 8.88, 10.873], [8.683, 5.002, 7.254], [8.961, 0.188, 11.605], [10.532, 4.516, 13.242], [5.12, 8.041, 14.374], [5.403, 3.307, 6.849], [3.148, 7.397, 8.053], [1.824, 9.548, 8.377], [3.17, 6.574, 6.648], [3.683, 3.306, 8.826], [4.172, 9.455, 9.443], [7.187, 4.854, 13.26], [9.381, 3.337, 13.168], [2.28, 6.637, 12.167], [3.15, 3.991, 10.217], [4.661, 7.294, 10.571], [0.199, 6.823, 6.398], [8.494, 9.266, 6.97], [4.538, 7.1, 5.92], [6.724, 8.22, 5.399], [2.58, 2.881, 11.238], [0.166, 5.262, 11.768], [7.877, 6.436, 7.033], [0.592, 8.653, 8.964], [2.037, 5.16, 9.944], [10.077, 9.801, 9.447], [9.022, 0.393, 10.015], [2.479, 8.123, 12.748], [7.085, 6.359, 12.531], [7.638, 0.006, 9.208], [2.125, 5.049, 16.826], [8.386, 7.242, 12.718], [3.407, 5.007, 6.9], [8.854, 4.558, 8.827], [1.43, 3.656, 13.568], [5.357, 8.448, 6.337], [0.943, 3.895, 16.691], [4.016, 9.436, 6.679], [4.087, 3.387, 13.462], [8.147, 7.855, 6.188], [7.968, 3.675, 6.568], [6.979, 1.038, 6.861], [7.304, 10.127, 7.682], [2.695, 2.854, 12.859], [5.313, 5.86, 10.283], [6.834, 2.32, 13.305], [4.506, 4.257, 7.815], [0.11, 7.644, 7.8], [5.345, 5.358, 8.729], [1.594, 6.463, 16.291], [3.329, 9.028, 8.127], [9.567, 7.525, 5.42], [6.842, 2.643, 7.196], [7.876, 3.448, 11.075], [4.685, 1.569, 15.456], [5.596, 9.698, 11.709], [7.838, 3.409, 12.671], [4.405, 4.705, 10.972], [3.498, 8.135, 14.049], [6.765, 5.991, 10.98], [1.267, 6.167, 10.967], [5.116, 7.061, 15.65], [2.677, 1.327, 13.424], [10.964, 3.157, 24.251], [3.838, 8.809, 18.872], [10.988, 4.84, 20.5], [10.962, 9.848, 22.726], [5.712, 8.73, 22.438], [10.963, 2.165, 20.355], [5.712, 6.11, 20.099], [5.712, 6.008, 22.239], [5.713, 3.478, 22.429], [7.46, 3.158, 24.248], [7.477, 2.49, 16.195], [9.212, 8.733, 22.433], [5.729, 0.877, 20.081], [7.462, 4.596, 22.719], [10.965, 5.964, 24.191], [10.96, 0.714, 24.202], [7.586, 10.068, 20.493], [2.211, 8.728, 22.434], [9.44, -0.315, 18.57], [3.799, 4.8, 20.569], [2.211, 7.256, 23.823], [3.929, 10.094, 20.539], [3.945, 3.479, 18.919], [9.213, 3.483, 22.437], [10.952, 7.375, 20.576], [2.25, 4.998, 18.52], [5.726, 9.771, 18.728], [7.736, 8.946, 18.554], [5.72, 0.757, 22.242], [9.212, 6.01, 22.236], [3.959, 8.404, 24.253], [2.11, 7.662, 18.621], [2.103, 10.112, 18.733], [3.874, 9.518, 16.877], [5.472, 0.228, 16.711], [2.212, 2.009, 23.827], [9.16, 6.2, 20.08], [5.712, 7.257, 23.826], [5.203, 7.054, 18.204], [9.498, 2.265, 18.317], [10.964, 4.594, 22.72], [3.963, 5.961, 24.195], [2.217, 6.005, 22.237], [10.96, 8.405, 24.25], [3.962, 9.842, 22.725], [0.515, 8.823, 19.209], [7.461, 5.964, 24.194], [7.462, 8.406, 24.251], [9.213, 0.762, 22.242], [2.212, 1.034, 20.148], [2.214, 3.476, 22.433], [0.945, 0.516, 15.931], [3.963, 3.155, 24.25], [3.963, 4.594, 22.72], [9.211, 7.26, 23.821], [5.714, 2.01, 23.824], [3.965, 0.713, 24.194], [9.19, 1.055, 20.13], [2.208, 0.756, 22.244], [6.746, 5.243, 16.558], [3.996, 7.356, 20.368], [7.462, 9.848, 22.726], [10.979, 3.575, 18.829], [9.413, 5.004, 18.406], [7.543, 4.948, 20.581], [9.213, 2.01, 23.828], [9.898, 8.636, 15.501], [10.929, 10.169, 20.677], [7.467, 0.715, 24.202], [4.018, 2.12, 20.404], [5.592, 4.561, 18.828], [2.229, 6.279, 20.186], [7.356, 7.342, 19.859], [1.722, 8.851, 15.714], [1.155, 8.727, 13.407], [5.248, 1.823, 18.186], [7.398, -0.271, 16.919], [2.376, 2.157, 15.702], [2.224, 2.365, 18.494], [7.509, 3.557, 18.187], [5.769, 3.676, 15.069], [5.831, 7.155, 13.217], [3.534, 4.248, 16.501], [5.032, 0.83, 13.158], [5.646, 9.552, 14.669], [9.49, 7.662, 18.503], [9.494, 6.504, 16.266], [7.402, 2.038, 19.998], [10.137, 5.52, 14.394], [9.218, 0.934, 16.462], [7.409, 7.638, 16.945], [9.453, 9.057, 13.136]]}, "notes_on_the_results": {"known_limit": "Where our DFT code holds a lanthanide's 4f shell in the core, it uses pslibrary's PAW files with an added f projector. That projector was set by agreement with VASP, so a repeat in VASP isn't wholly independent. "}, "run_times": ["melt and quench of 2 cells with the learned potential PET-MAD, 64 runs (164 atoms): 2,072 to 5,028 s each on 4 vCPUs (AMD EPYC, Intel Xeon).", "r²SCAN relaxation in our DFT code, 128 runs (164 atoms): 156 to 1,005 s each on 16 vCPUs (AMD EPYC, Intel Xeon).", "HSE06 single point in our DFT code, 4 runs (164 atoms): 430 to 716 s each on 16 vCPUs (AMD EPYC, Intel Xeon)."]}